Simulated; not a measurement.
{"formula": "Ca3Y", "space_group": "P-6m2", "property": "a calculation that gave no result", "of": {"calculation": "magnetocrystalline anisotropy", "settings": {"functional": "r2SCAN", "self-consistent": false}}, "method": {"name": "magnetocrystalline anisotropy, for the crystal as relaxed in r²SCAN", "program": "dft"}, "notes": ["The remaining notes are on the crystal's structure and ground state.", "r²SCAN can give a metal moments that are too large, or that the real one lacks, and can choose the wrong order."], "caution": "The crystal's structure or ground state is in some doubt; see the notes after the results.", "structure": {"cell": {"a": 3.803, "c": 12.733}, "sites": [["Ca", "1a", 0, 0, 0], ["Ca", "2h", "1/3", "2/3", 0.2587], ["Y", "1b", 0, 0, 0.5]], "relaxed_in": "r²SCAN", "starting_structure": "a calculated one from the Alexandria database"}, "ground_state": {"method": "r²SCAN", "program": "dft", "energy_above_hull_meV_per_atom": 53, "magnetic_order": "antiferromagnetic"}, "notes_on_the_results": {"notes": ["The anisotropy is not settled, since the spins' response to spin–orbit coupling could not be solved.", "The remaining notes are on the crystal's structure and ground state.", "Another structure of this formula, one from Alexandria in space group P4/nmm, lies 16 meV per atom below the crystal."]}, "run_times": {"this_calculation": ["r²SCAN single point with force-theorem magnetic anisotropy, stopped by an error (8 atoms, 200 k-points, spin-polarised): 2.4 min on 16 vCPUs (Intel Xeon)."]}}